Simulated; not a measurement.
{"material": "amorphous SiO₂/largely crystalline HfO₂ with an oxide layer of 75% C and 25% Al", "family": "dipole layers between amorphous silica and largely crystalline hafnia", "design": {"dopant": "C", "codopant": "Al", "share": 25}, "added_cations_1e14_per_cm2": {"Al": 1.81, "C": 5.44}, "method": "Learned potentials made this structure. NEP89 quenched the two films, and PET-MAD relaxed them, and then, with every mass set to 25 u, melted the middle of the stack at 5000 K, held it at 3200 K for 4.5 ps, cooled it to 1400 K in 9 ps and then to 100 K, and relaxed it. r²SCAN at 500 eV (PAW, Γ point, dipole correction) then relaxed it for up to 12 steps, towards 0.12 eV/Å. Atoms tagged 0 stayed where the potentials put them, and those tagged 2 moved as one body. The undoped stacks' and crystalline oxides' values were calculated beforehand in the DFT code, with the same PAW files. A threshold shift is the vacuum step of a blank, which is the same stack with a layer of HfO₂, less this stack's. In trials with C alone, no chain of bonds joined the silica to the hafnia in 12 of 16 cells. The shift of such a cell is that of two separate faces with the oxide between them, and not of a bonded gate stack. About half of the carbon was free CO₂.", "check_against_measurements": "This method missed its check: for six elements, differences between mean shifts were 0.32 V off, where 0.25 was allowed and predicting no change gives 0.44. That supports a large change's direction, and not its size. The other quantities are unchecked. Measured with Al alone, in other stacks: +40 mV for each 10¹⁴/cm² (Suarez-Segovia et al., IEEE Electron Device Letters), and +0.12 V for 0.56 nm of its oxide (Zheng et al., IEEE Transactions on Electron Devices, 2022). No measured shift was compared for C.", "limits": "There is no silicon channel, gate metal or fixed charge, and the layer was put at the interface by hand. The potentials have no explicit long-range electrostatics. PET-MAD's energies favour large dipoles more than r²SCAN's do, so it probably exaggerates differences between layers. The slab's free faces can set its gap. The melt's height is fixed by an assumed volume for each oxide, which the added thickness mostly repeats.", "note": "This is one small glass. Its step scatters from glass to glass by 0.6 to 1.2 V, depending on the layer, so only the mean of many is a prediction. A state's shares are as the DFT code divides it among the atoms, and another division would give other shares.", "zero_of_the_shifts": "The blank only adds HfO₂ to HfO₂, which should shift nothing, yet its vacuum step lies 0.26 ± 0.05 V from that of the stack with no layer, for an unknown cause. So the zero of these shifts is unsure by about that much, and those from the blank were mostly more negative than the measured ones.", "threshold_shift_of_all_cells_V": {"mean": -0.354, "standard_error": 0.119, "cells": 121, "mean_from_the_stack_with_no_layer": -0.088}, "r2SCAN": {"vacuum_step_hafnia_less_silica_eV": -0.395, "slab_gap_eV": 3.561, "highest_filled_state_shares": {"O": 0.94, "Si": 0.0, "Hf": 0.05, "C": 0.0, "Al": 0.0}, "lowest_empty_state_shares": {"O": 0.5, "Si": 0.16, "Hf": 0.0, "C": 0.31, "Al": 0.02}, "threshold_shift_V": -1.382, "largest_force_left_eV_per_angstrom": 0.094, "dopants": {"Al": {"effective_coordination_number": 3.62, "oxygen_bond_angstrom": 1.764, "share_of_its_oxygens_on_Si": 0.75, "share_of_its_oxygens_on_Hf": 0.25}, "C": {"effective_coordination_number": 2.4, "oxygen_bond_angstrom": 1.218, "share_of_its_oxygens_on_Si": 0.2, "share_of_its_oxygens_on_Hf": 0.27}}, "Si_O_Si_bridges": 43, "oxygens_on_one_Si": 10, "O_O_bonds": 0}, "structure_from_the_learned_potentials": {"cell_angstrom": [10.5, 10.5, 30.0], "elements": "O O Si O Si Si Si O O O O Si O O O O O O O Si O Si O Si O Si Si O O Si O Si O O O O O Si O O Si O Si Si O O Si O O O O Si Si O O O Si O Si O O O O O O O O Si O Si Si O O O O O Hf O O Hf Hf Hf O O Hf O O O O O Hf O O Hf Hf Hf Hf O O O O O Hf O Hf O O O Hf O O O O O O O Hf Hf Hf Hf Hf O Hf Hf O O O O O O Hf O O Hf O O O Hf O O Hf O O O C O C C O Al O C O O O O O O O O O C C O O O Al", "tags": "10101110010010010110101010010010010000111011101000000100111001110110001011212111111121122221121212111121122121122222111111212111111121111221111111111111111111111111111", "positions_angstrom": [[3.755, 1.068, 9.738], [4.858, 1.587, 7.507], [5.034, 6.963, 9.381], [4.294, 5.002, 6.585], [10.305, 2.389, 13.189], [5.274, 3.377, 11.33], [2.376, 9.896, 15.365], [9.667, 4.363, 5.99], [8.791, 8.791, 8.133], [1.23, 1.974, 13.746], [9.619, 6.216, 7.653], [8.195, 3.984, 6.61], [4.068, 6.328, 10.572], [8.882, 0.385, 5.038], [7.023, 5.058, 6.254], [10.389, 3.828, 12.453], [2.601, 3.229, 5.774], [8.358, 2.403, 10.503], [7.944, 3.376, 15.97], [2.325, 1.642, 5.874], [0.575, 6.558, 15.447], [7.65, 1.052, 5.884], [2.764, 0.17, 11.867], [9.894, 7.629, 8.389], [6.285, 10.49, 14.262], [5.708, 5.776, 6.842], [1.197, 8.036, 6.114], [9.955, 6.477, 12.266], [0.794, 8.129, 7.711], [0.125, 5.529, 6.559], [6.101, 8.045, 9.947], [8.999, 10.402, 8.139], [2.305, 1.253, 7.478], [2.609, 5.568, 15.943], [0.942, 1.291, 5.132], [7.701, 0.554, 7.436], [5.988, 5.991, 8.43], [3.509, 1.893, 8.384], [7.472, 0.025, 10.943], [7.92, 8.21, 11.724], [3.054, 5.194, 11.15], [0.524, 9.231, 5.261], [6.666, 9.11, 11.066], [4.19, 0.529, 11.224], [9.939, 2.532, 16.443], [8.339, 3.732, 8.207], [10.377, 5.118, 11.48], [3.242, 3.494, 8.394], [4.696, 9.592, 6.95], [5.389, 7.23, 6.18], [7.774, 2.646, 5.831], [4.857, 0.524, 6.249], [4.173, 8.086, 6.858], [9.191, 4.841, 10.382], [3.883, 7.493, 8.352], [3.593, 0.827, 5.265], [8.068, 3.806, 9.823], [1.211, 0.359, 16.046], [9.538, 7.881, 11.509], [1.544, 5.079, 7.219], [6.196, 0.616, 5.351], [0.011, 9.097, 11.892], [6.502, 3.993, 10.448], [9.919, 7.476, 9.976], [0.556, 6.672, 5.493], [9.568, 0.342, 9.592], [1.454, 5.28, 10.896], [10.387, 0.167, 5.618], [2.803, 8.039, 5.997], [2.924, 4.26, 6.989], [8.812, 0.929, 10.88], [10.269, 0.291, 7.229], [3.357, 0.873, 20.418], [8.472, 1.234, 22.161], [6.068, 4.582, 23.138], [4.948, 4.875, 17.48], [1.793, 6.329, 24.115], [5.037, 6.335, 21.528], [3.641, 3.404, 14.264], [3.093, 4.113, 17.997], [5.001, 1.08, 19.204], [6.392, 3.344, 17.35], [9.124, 2.528, 14.34], [8.488, 7.909, 22.162], [9.478, 1.08, 23.893], [9.518, 0.401, 18.321], [3.418, 0.597, 14.959], [6.067, 1.082, 23.145], [8.264, 2.83, 24.239], [3.123, 8.08, 24.076], [6.956, 6.334, 22.52], [5.203, 4.14, 12.858], [9.682, 2.825, 19.56], [1.794, 9.826, 24.118], [3.995, 8.032, 22.208], [6.957, 2.831, 22.52], [0.977, 2.758, 20.757], [8.262, 6.324, 24.235], [4.931, 2.83, 21.864], [7.335, 6.433, 20.41], [0.464, 4.676, 20.915], [7.27, 4.652, 18.571], [9.48, 4.58, 23.88], [5.11, 6.86, 14.491], [0.846, 1.396, 17.647], [3.119, 1.078, 24.066], [0.042, 2.822, 23.176], [5.823, 1.858, 15.545], [6.957, 9.832, 22.523], [8.52, 4.755, 22.126], [4.006, 4.576, 19.987], [8.262, 9.826, 24.246], [0.041, 6.328, 23.179], [0.041, 9.826, 23.188], [6.066, 8.082, 23.147], [0.754, 4.575, 24.953], [4.058, 4.565, 22.18], [4.168, 1.01, 22.3], [3.558, 8.63, 18.202], [5.588, 5.739, 19.323], [1.248, 6.429, 20.243], [0.306, 8.321, 20.494], [9.479, 8.08, 23.888], [8.814, 7.996, 20.057], [3.121, 4.582, 24.065], [2.494, 6.305, 22.141], [0.354, 0.882, 20.82], [2.549, 9.764, 22.288], [5.011, 7.35, 18.507], [3.147, 5.067, 12.864], [1.6, 9.914, 20.455], [4.98, 9.693, 21.796], [0.753, 1.08, 24.962], [8.219, 1.265, 19.988], [4.857, 10.016, 18.121], [4.542, 2.561, 17.987], [2.46, 2.919, 22.194], [1.792, 2.827, 24.113], [0.752, 8.074, 24.96], [2.913, 8.16, 20.193], [8.824, 4.594, 20.076], [6.978, 1.736, 18.352], [1.869, 10.252, 18.517], [7.999, 9.757, 20.594], [3.976, 4.179, 13.368], [6.971, 6.163, 15.685], [1.588, 6.082, 15.702], [6.042, 6.525, 15.096], [6.276, 0.928, 20.674], [2.469, 2.072, 15.005], [2.91, 8.72, 16.338], [6.039, 0.9, 14.915], [8.799, 8.779, 18.172], [7.425, 3.152, 20.628], [8.575, 10.141, 16.41], [9.808, 6.282, 19.414], [5.146, 1.814, 11.71], [2.147, 2.838, 16.554], [2.068, 5.807, 18.591], [5.183, 9.738, 11.473], [3.806, 3.806, 10.773], [8.919, 9.913, 17.541], [9.024, 2.805, 15.646], [1.843, 2.726, 18.992], [9.779, 1.177, 12.192], [1.724, 9.212, 14.065], [1.399, 9.88, 12.554]]}, "structure_after_r2SCAN": {"cell_angstrom": [10.5, 10.5, 30.0], "elements": "O O Si O Si Si Si O O O O Si O O O O O O O Si O Si O Si O Si Si O O Si O Si O O O O O Si O O Si O Si Si O O Si O O O O Si Si O O O Si O Si O O O O O O O O Si O Si Si O O O O O Hf O O Hf Hf Hf O O Hf O O O O O Hf O O Hf Hf Hf Hf O O O O O Hf O Hf O O O Hf O O O O O O O Hf Hf Hf Hf Hf O Hf Hf O O O O O O Hf O O Hf O O O Hf O O Hf O O O C O C C O Al O C O O O O O O O O O C C O O O Al", "tags": "10101110010010010110101010010010010000111011101000000100111001110110001011212111111121122221121212111121122121122222111111212111111121111221111111111111111111111111111", "positions_angstrom": [[3.767, 1.083, 9.736], [4.858, 1.587, 7.507], [5.052, 6.984, 9.382], [4.294, 5.002, 6.585], [10.432, 2.422, 13.168], [5.314, 3.391, 11.325], [2.478, 10.045, 15.302], [9.667, 4.363, 5.99], [8.791, 8.791, 8.133], [1.391, 2.111, 13.68], [9.619, 6.216, 7.653], [8.195, 3.984, 6.61], [4.109, 6.359, 10.582], [8.882, 0.385, 5.038], [7.023, 5.058, 6.254], [10.42, 3.849, 12.418], [2.601, 3.229, 5.774], [8.442, 2.4, 10.531], [8.077, 3.535, 15.836], [2.325, 1.642, 5.874], [0.672, 6.762, 15.618], [7.65, 1.052, 5.884], [2.769, 0.15, 11.829], [9.894, 7.629, 8.389], [6.393, 10.366, 14.36], [5.708, 5.776, 6.842], [1.197, 8.036, 6.114], [9.968, 6.472, 12.256], [0.794, 8.129, 7.711], [0.125, 5.529, 6.559], [6.117, 8.081, 9.927], [8.999, 10.402, 8.139], [2.305, 1.253, 7.478], [2.752, 5.756, 15.856], [0.942, 1.291, 5.132], [7.701, 0.554, 7.436], [5.988, 5.991, 8.43], [3.509, 1.893, 8.384], [7.558, 0.021, 11.026], [7.922, 8.175, 11.714], [3.105, 5.218, 11.168], [0.524, 9.231, 5.261], [6.7, 9.123, 11.076], [4.202, 0.542, 11.229], [10.09, 2.765, 16.383], [8.339, 3.732, 8.207], [10.421, 5.133, 11.458], [3.242, 3.494, 8.394], [4.696, 9.592, 6.95], [5.389, 7.23, 6.18], [7.774, 2.646, 5.831], [4.857, 0.524, 6.249], [4.173, 8.086, 6.858], [9.246, 4.839, 10.348], [3.883, 7.493, 8.352], [3.593, 0.827, 5.265], [8.117, 3.791, 9.831], [1.416, 0.651, 15.966], [9.546, 7.873, 11.51], [1.544, 5.079, 7.219], [6.196, 0.616, 5.351], [0.014, 9.09, 11.878], [6.552, 3.961, 10.425], [9.928, 7.47, 9.971], [0.556, 6.672, 5.493], [9.582, 0.336, 9.581], [1.505, 5.313, 10.902], [10.387, 0.167, 5.618], [2.803, 8.039, 5.997], [2.924, 4.26, 6.989], [8.897, 0.925, 10.909], [10.269, 0.291, 7.229], [3.542, 1.115, 20.328], [8.636, 1.517, 22.075], [6.227, 4.859, 23.054], [5.124, 5.097, 17.382], [1.953, 6.605, 24.031], [5.204, 6.609, 21.433], [3.789, 3.483, 14.297], [3.279, 4.342, 17.953], [5.19, 1.285, 19.123], [6.562, 3.56, 17.275], [9.25, 2.491, 14.312], [8.645, 8.181, 22.07], [9.638, 1.357, 23.809], [9.685, 0.661, 18.255], [3.563, 0.68, 14.84], [6.226, 1.358, 23.061], [8.424, 3.106, 24.155], [3.282, 8.357, 23.992], [7.115, 6.611, 22.436], [5.292, 4.192, 12.812], [9.839, 3.089, 19.512], [1.953, 10.102, 24.034], [4.165, 8.306, 22.141], [7.116, 3.108, 22.436], [1.111, 3.036, 20.723], [8.422, 6.601, 24.151], [5.094, 3.103, 21.788], [7.509, 6.686, 20.311], [0.621, 4.959, 20.836], [7.448, 4.875, 18.461], [9.64, 4.857, 23.796], [5.429, 7.219, 14.386], [1.032, 1.65, 17.637], [3.278, 1.355, 23.982], [0.201, 3.099, 23.092], [6.038, 1.806, 15.578], [7.116, 10.109, 22.439], [8.682, 5.032, 22.043], [4.193, 4.826, 19.898], [8.421, 10.103, 24.162], [0.2, 6.604, 23.095], [0.2, 10.103, 23.104], [6.225, 8.359, 23.063], [0.913, 4.852, 24.869], [4.228, 4.836, 22.109], [4.335, 1.286, 22.222], [3.713, 8.816, 18.127], [5.775, 5.975, 19.234], [1.412, 6.705, 20.163], [0.471, 8.601, 20.42], [9.638, 8.357, 23.804], [8.986, 8.269, 19.973], [3.28, 4.859, 23.981], [2.655, 6.581, 22.05], [0.523, 1.138, 20.73], [2.717, 10.028, 22.208], [5.187, 7.564, 18.394], [3.227, 5.101, 12.862], [1.787, 10.186, 20.382], [5.144, 9.962, 21.709], [0.912, 1.357, 24.878], [8.387, 1.533, 19.92], [4.995, 10.216, 18.047], [4.716, 2.789, 17.941], [2.625, 3.192, 22.11], [1.952, 3.104, 24.029], [0.911, 8.351, 24.876], [3.08, 8.426, 20.105], [8.988, 4.874, 19.994], [7.151, 1.967, 18.283], [2.036, 10.511, 18.428], [8.177, 10.028, 20.513], [4.077, 4.227, 13.371], [7.264, 6.538, 15.635], [1.71, 6.282, 15.749], [6.345, 6.886, 15.02], [6.449, 1.189, 20.621], [2.55, 2.121, 15.031], [2.983, 8.875, 16.286], [6.199, 0.817, 14.98], [8.936, 9.056, 18.08], [7.573, 3.44, 20.543], [8.71, 10.452, 16.345], [9.98, 6.562, 19.329], [5.157, 1.829, 11.7], [2.32, 3.021, 16.53], [2.263, 6.076, 18.522], [5.226, 9.769, 11.461], [3.849, 3.835, 10.764], [9.067, 10.199, 17.471], [9.16, 2.93, 15.576], [2.0, 3.001, 18.968], [9.96, 1.175, 12.158], [1.695, 9.365, 14.071], [1.355, 9.964, 12.536]]}, "run_times": ["melt and quench of 2 cells with the learned potential PET-MAD, 64 runs (167 atoms): 2,160 to 5,905 s each on 4 vCPUs (AMD EPYC, Intel Xeon).", "r²SCAN relaxation, 125 runs (167 atoms): 148 to 845 s each on 16 vCPUs (AMD EPYC, Intel Xeon).", "HSE06 single point, 4 runs (167 atoms): 375 to 515 s each on 16 vCPUs (AMD EPYC)."]}